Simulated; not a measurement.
{"formula": "BaCo3(CO3)4", "space_group": "R3", "property": "altermagnetism and spin splitting", "method": {"name": "r²SCAN+U (U = 2.3 eV on Co)", "program": "dft", "known_error": "Its classing of a given order agreed with a second analysis for all 137 antiferromagnets in our tests, so it is as sure as the calculated order and structure."}, "notes": ["These values belong to the calculated collinear order, which may well not be the real one, and another order would have others.", "The remaining notes are on the crystal's structure and ground state.", "In our tests on oxides, the gap in r²SCAN with a U missed measured ones by 0.5 eV on average, and was about as often too wide as too narrow.", "r²SCAN+U can choose the wrong magnetic order, or give one to a crystal that really has none.", "With a U, an order of the d orbitals can distort a crystal far more than it really does."], "caution": "The crystal's structure or ground state is in some doubt; see the notes after the results.", "structure": {"cell": {"a": 9.68, "c": 8.149}, "sites": [["Ba", "3a", 0, 0, 0], ["Co", "9b", 0.0035, 0.5499, 0.0157], ["C", "3a", 0, 0, 0.5201], ["C", "9b", 0.1193, 0.3385, 0.8503], ["O", "9b", 0.0005, 0.8667, 0.5204], ["O", "9b", 0.0043, 0.5874, 0.5195], ["O", "9b", 0.0094, 0.2044, 0.2144], ["O", "9b", 0.1206, 0.4421, 0.4848]], "relaxed_in": "r²SCAN+U (U = 2.3 eV on Co)", "starting_structure": "a calculated one from the Alexandria database"}, "values": {"is_altermagnet": false, "largest_spin_moment_within_a_sphere_μB": 2.63}, "ground_state": {"method": "r²SCAN+U", "program": "dft", "energy_above_hull_meV_per_atom": 58, "magnetic_order": "antiferromagnetic"}, "notes_on_the_results": {"notes": ["In the calculated order, spins are parallel out to 3.37 Å, and opposed in 2/3 of the Co–Co pairs at 4.51 Å and in 2/3 at 4.86 Å. The real crystal's pattern can be another.", "It isn't an altermagnet, since a translation takes one spin's atoms to the other's, which makes the two spins' bands the same at every k-point. None of the orders that were searched is one.", "The remaining notes are on the crystal's structure and ground state.", "The crystal's relaxation began in space group R32 with 20 atoms in the primitive cell, and didn't keep that symmetry."]}}